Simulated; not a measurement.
{"material": "amorphous BeO on monolayer WS₂", "family": "amorphous insulators on monolayer channels", "design": {"channel": "WS2", "host": "Be", "guest": null, "share": 0.5, "nitrogen": 0}, "what": "one periodic stack of amorphous BeO and monolayer WS₂, with two interfaces", "formula": "Be84W12H8O88S24", "method": "A stack is periodic, with one perfect trigonal prismatic sheet of 12 formula units between the two faces of a film of the insulator. The film was melted and quenched alone by the learned potential PET-MAD, with every mass set to 25 u, and four hydrogens on each face, which extra anions balance (two H₂O in an oxide). Restraints kept it within 21 Å, the anions apart, and each hydrogen on an anion near its face. That potential, with D3's dispersion, laid the sheet on the film and set the stack's height. Then r²SCAN+rVV10 relaxed its atoms for up to about eight steps at Γ, and r²SCAN at one other k-point lined up the sheet and the film's middle by the potentials at their atoms. The insulator's edges are medians over 6 cells of the glass alone, which PET-MAD quenched and r²SCAN relaxed. They are from PBE0 with 1/ε∞ of exact exchange, in one snapshot of PET-MAD's zero-point and 300 K vibrations. The sheet is cut from the 2H crystal, as r²SCAN+rVV10 relaxes that. Its edges are the free sheet's in HSE06, each moved as spin–orbit coupling moves r²SCAN's. The code is our DFT code, but for the crystal, the spin–orbit shifts and the glass's ε∞, which are VASP's.", "check_against_measurements": {"summary": "This method failed its check, against 20 barriers for holes by photoemission on MoS₂ and WS₂ of one or more layers. A change of insulator was 1.31 eV off (root mean square), where 0.5 was allowed and predicting no change gives 1.28. The values were 1.0 eV off, and the worst, one each of TiO₂ and ZnO, 2.5 eV. Three changes of channel on silica were 0.95 eV off, against 0.57. Six conduction edges by internal photoemission were from 0.4 eV too low to 1.4 eV too high. These figures are from before hydrogen was tethered to the anions in the melt. The channel's gap, which the barrier for electrons subtracts, is unchecked, as are the density, the permittivity and the bonds.", "properties": {}}, "caveats": ["The barriers rest on the dipoles of the film's faces, which the potential and the assumed amount of hydrogen set, and the standard errors leave that out. The potential feels no long-range field, and nothing keeps a film unpolarised. So a stack's barriers are for the film's middle, between faces whose own can differ by 2 eV. An insulator that is grown on a sheet may meet it quite differently, and its screening of the sheet's gap isn't included.", "A stack has a gap if r²SCAN gives it over 0.3 eV at its one k-point. The others are averaged in, and the mean is unsound if they are the majority.", "By our own rule, a cell is partly crystallised if its cations' strongest Bragg peak is over half a perfect crystal's. Glassy ones have 0.15 to 0.4 of it, and some lie between.", "The hybrid's gaps of these glasses can miss those of real films by about 2 eV either way. Silica's is 9.9 eV against a measured 8.9 (Afanas'ev and Stesmans, 2000).", "The quick quench leaves defects in some films, such as molecules of water, or silicon with under four anions."], "this_stack": {"electron_barrier_ev": 3.016, "hole_barrier_ev": 3.229, "r2scan_gap_at_one_k_point_ev": 2.423}, "mean_of_all_stacks": {"electron_barrier_ev": 3.694, "hole_barrier_ev": 2.551, "percent_with_a_gap": 100.0}, "partly_crystallised": false, "strongest_bragg_peak_of_the_cations": 0.156, "closest_pair_across_without_hydrogen": {"atoms": "S–Be", "angstrom": 2.67}, "hydrogens_on_no_anion": 0, "oxygens_with_two_or_more_hydrogens": 1, "quench_ps": 15.0, "structure_from_learned_potential": {"lattice_angstrom": [[10.97, 0.0, 0.0], [-5.485, 9.5, 0.0], [0.0, 0.0, 22.758]], "sites_fractional": [["W", 0.1442, 0.6707, 0.07], ["S", 0.8107, 0.3383, 0.0024], ["S", 0.8114, 0.3383, 0.1398], ["W", 0.3109, 0.0044, 0.0703], ["S", 0.977, 0.6708, 0.0016], ["S", 0.9766, 0.6703, 0.1382], ["W", 0.1447, 0.1712, 0.0702], ["S", 0.8102, 0.8376, 0.0018], ["S", 0.8101, 0.8374, 0.139], ["W", 0.3107, 0.504, 0.0704], ["S", 0.9768, 0.1713, 0.0025], ["S", 0.9777, 0.1713, 0.139], ["W", 0.4775, 0.8377, 0.0704], ["S", 0.1439, 0.504, 0.0015], ["S", 0.1443, 0.5053, 0.1392], ["W", 0.4772, 0.3379, 0.0707], ["S", 0.1441, 0.0039, 0.0015], ["S", 0.1441, 0.0046, 0.1386], ["W", 0.6436, 0.6704, 0.0706], ["S", 0.3108, 0.3373, 0.0016], ["S", 0.3102, 0.3377, 0.1395], ["W", 0.8106, 0.0041, 0.0707], ["S", 0.4778, 0.6711, 0.0018], ["S", 0.4773, 0.6714, 0.1394], ["W", 0.6446, 0.1725, 0.071], ["S", 0.3113, 0.8382, 0.0015], ["S", 0.3101, 0.8371, 0.1383], ["W", 0.8095, 0.5037, 0.0707], ["S", 0.4782, 0.1713, 0.002], ["S", 0.4769, 0.1709, 0.1395], ["W", 0.977, 0.8378, 0.0703], ["S", 0.6437, 0.5039, 0.0016], ["S", 0.6437, 0.5047, 0.1398], ["W", 0.9776, 0.3386, 0.0707], ["S", 0.6453, 0.0063, 0.0032], ["S", 0.6439, 0.0056, 0.1389], ["Be", 0.5706, 0.3001, 0.7311], ["Be", 0.0137, 0.5018, 0.6206], ["Be", 0.7962, 0.132, 0.2742], ["O", 0.6091, 0.8448, 0.6841], ["O", 0.1507, 0.1881, 0.3244], ["O", 0.9516, 0.3776, 0.4791], ["O", 0.4384, 0.1667, 0.7046], ["O", 0.1202, 0.8552, 0.376], ["Be", 0.7602, 0.6238, 0.2891], ["O", 0.9458, 0.941, 0.2665], ["Be", 0.3549, 0.221, 0.5743], ["O", 0.9999, 0.4005, 0.7888], ["O", 0.9167, 0.5663, 0.7548], ["Be", 0.7664, 0.0442, 0.4061], ["O", 0.1911, 0.4463, 0.2901], ["O", 0.7354, 0.0585, 0.7419], ["Be", 0.0122, 0.8496, 0.2692], ["O", 0.3, 0.9065, 0.5428], ["O", 0.0588, 0.8412, 0.5969], ["Be", 0.3579, 0.6359, 0.5489], ["Be", 0.4868, 0.4595, 0.5405], ["Be", 0.6071, 0.8968, 0.7512], ["O", 0.723, 0.8541, 0.4765], ["O", 0.4624, 0.4764, 0.3165], ["Be", 0.4428, 0.5005, 0.638], ["Be", 0.0441, 0.9775, 0.732], ["O", 0.0902, 0.2606, 0.8641], ["O", 0.3926, 0.3092, 0.5094], ["Be", 0.6519, 0.6923, 0.805], ["O", 0.5723, 0.0292, 0.6359], ["O", 0.2531, 0.9393, 0.776], ["O", 0.7376, 0.2737, 0.5665], ["Be", 0.1061, 0.3672, 0.8175], ["Be", 0.3411, 0.7461, 0.3475], ["Be", 0.049, 0.6731, 0.2856], ["Be", 0.0914, 0.1505, 0.5548], ["O", 0.677, 0.4035, 0.6877], ["O", 0.4687, 0.1673, 0.5856], ["Be", 0.289, 0.6214, 0.8147], ["Be", 0.0105, 0.085, 0.2932], ["Be", 0.7019, 0.7437, 0.5273], ["Be", 0.0379, 0.5567, 0.7794], ["Be", 0.6829, 0.5161, 0.6413], ["O", 0.8634, 0.618, 0.6455], ["O", 0.6487, 0.8287, 0.8097], ["O", 0.3567, 0.3215, 0.6311], ["Be", 0.2443, 0.3756, 0.6134], ["Be", 0.7267, 0.2323, 0.3606], ["O", 0.4853, 0.1355, 0.4724], ["O", 0.6714, 0.1108, 0.4036], ["O", 0.5652, 0.6425, 0.3974], ["O", 0.3243, 0.3298, 0.7409], ["Be", 0.5602, 0.4142, 0.324], ["O", 0.5411, 0.3671, 0.3948], ["O", 0.1771, 0.0642, 0.6916], ["O", 0.6289, 0.4494, 0.5746], ["Be", 0.7797, 0.8731, 0.2667], ["Be", 0.618, 0.3021, 0.5799], ["Be", 0.5305, 0.8602, 0.6292], ["O", 0.8914, 0.1128, 0.4481], ["Be", 0.2032, 0.2121, 0.8642], ["O", 0.5974, 0.5983, 0.6545], ["O", 0.8378, 0.7228, 0.5307], ["Be", 0.5086, 0.8437, 0.8371], ["Be", 0.24, 0.2292, 0.3799], ["O", 0.9636, 0.024, 0.7723], ["Be", 0.5391, 0.6455, 0.3208], ["O", 0.954, 0.188, 0.2818], ["O", 0.1923, 0.6717, 0.7898], ["O", 0.689, 0.7149, 0.2849], ["Be", 0.927, 0.8516, 0.5753], ["Be", 0.3793, 0.4168, 0.803], ["Be", 0.1699, 0.9705, 0.4237], ["Be", 0.9623, 0.3464, 0.7247], ["Be", 0.6882, 0.4068, 0.419], ["O", 0.4279, 0.9692, 0.2687], ["Be", 0.0685, 0.5519, 0.4988], ["O", 0.9678, 0.5366, 0.5597], ["O", 0.2716, 0.131, 0.4169], ["O", 0.3795, 0.5082, 0.5724], ["O", 0.7658, 0.4609, 0.4785], ["O", 0.8795, 0.0094, 0.8798], ["O", 0.8141, 0.0927, 0.6227], ["Be", 0.2551, 0.0198, 0.8311], ["O", 0.9294, 0.4098, 0.6713], ["Be", 0.6018, 0.8737, 0.5158], ["Be", 0.8915, 0.0992, 0.7463], ["Be", 0.8147, 0.9586, 0.5986], ["Be", 0.6976, 0.0349, 0.6759], ["O", 0.6075, 0.0198, 0.5203], ["Be", 0.3215, 0.2313, 0.6921], ["Be", 0.1039, 0.2899, 0.3004], ["Be", 0.5309, 0.6559, 0.4606], ["Be", 0.9917, 0.0153, 0.8371], ["O", 0.9741, 0.818, 0.7275], ["O", 0.6119, 0.9703, 0.8785], ["Be", 0.438, 0.0509, 0.5321], ["O", 0.4646, 0.7334, 0.4942], ["Be", 0.868, 0.9937, 0.4878], ["O", 0.143, 0.0508, 0.8547], ["Be", 0.8436, 0.3953, 0.5266], ["Be", 0.6676, 0.7597, 0.6483], ["Be", 0.2986, 0.828, 0.7766], ["Be", 0.6419, 0.5032, 0.8009], ["Be", 0.9075, 0.4664, 0.4325], ["Be", 0.7254, 0.7903, 0.407], ["Be", 0.9346, 0.7798, 0.4718], ["Be", 0.9611, 0.7733, 0.3682], ["O", 0.381, 0.7481, 0.6085], ["O", 0.2022, 0.0865, 0.572], ["O", 0.9683, 0.5034, 0.2759], ["O", 0.8279, 0.2183, 0.8888], ["Be", 0.4624, 0.2627, 0.84], ["Be", 0.595, 0.0937, 0.4618], ["O", 0.5935, 0.5902, 0.5033], ["O", 0.3056, 0.3786, 0.4122], ["O", 0.0926, 0.259, 0.6035], ["O", 0.7386, 0.2308, 0.2938], ["Be", 0.7204, 0.5491, 0.52], ["O", 0.409, 0.1062, 0.8582], ["O", 0.1217, 0.2471, 0.4976], ["O", 0.4541, 0.8648, 0.7762], ["Be", 0.0001, 0.6738, 0.6034], ["Be", 0.2651, 0.4252, 0.7289], ["O", 0.3868, 0.7034, 0.867], ["Be", 0.8091, 0.4058, 0.2966], ["O", 0.7985, 0.3896, 0.3802], ["Be", 0.1716, 0.9364, 0.5382], ["O", 0.0842, 0.9029, 0.4811], ["O", 0.7072, 0.9674, 0.2655], ["Be", 0.1797, 0.9878, 0.6309], ["Be", 0.1106, 0.5268, 0.2967], ["O", 0.1264, 0.8206, 0.2461], ["Be", 0.689, 0.1165, 0.5808], ["O", 0.8407, 0.8477, 0.637], ["Be", 0.2922, 0.0153, 0.7154], ["Be", 0.8452, 0.4912, 0.6946], ["Be", 0.9051, 0.7671, 0.6691], ["O", 0.3152, 0.7784, 0.4112], ["Be", 0.6181, 0.8828, 0.3201], ["O", 0.0372, 0.6165, 0.4378], ["O", 0.5271, 0.5464, 0.8021], ["Be", 0.2815, 0.8254, 0.6042], ["Be", 0.1554, 0.731, 0.3944], ["O", 0.934, 0.9978, 0.5489], ["O", 0.2599, 0.4738, 0.7952], ["O", 0.7723, 0.6577, 0.8067], ["O", 0.7272, 0.913, 0.37], ["O", 0.6529, 0.8322, 0.578], ["Be", 0.4577, 0.4683, 0.387], ["O", 0.3588, 0.3123, 0.8555], ["O", 0.9221, 0.7081, 0.3046], ["Be", 0.3232, 0.7204, 0.4696], ["Be", 0.9685, 0.208, 0.6437], ["O", 0.4697, 0.7486, 0.3181], ["Be", 0.2688, 0.3146, 0.4745], ["O", 0.1809, 0.6747, 0.3239], ["Be", 0.2635, 0.629, 0.6474], ["Be", 0.7313, 0.9425, 0.8574], ["Be", 0.8968, 0.6902, 0.7681], ["O", 0.2993, 0.9436, 0.6527], ["Be", 0.9366, 0.1708, 0.8891], ["O", 0.2227, 0.6056, 0.5129], ["O", 0.994, 0.2302, 0.7102], ["Be", 0.4205, 0.2232, 0.4485], ["O", 0.2767, 0.4995, 0.6693], ["O", 0.5882, 0.3428, 0.7981], ["O", 0.6972, 0.4628, 0.2905], ["O", 0.1392, 0.6557, 0.6352], ["Be", 0.4563, 0.0812, 0.6461], ["Be", 0.9953, 0.2598, 0.4745], ["O", 0.8553, 0.7629, 0.413], ["H", 0.5069, 0.0648, 0.2715], ["H", 0.4686, 0.918, 0.2508], ["H", 0.2904, 0.4799, 0.2984], ["H", 0.2271, 0.8816, 0.2509], ["H", 0.6639, 0.0734, 0.8841], ["H", 0.4101, 0.6605, 0.8986], ["H", 0.8499, 0.3, 0.8653], ["H", 0.4689, 0.071, 0.8448]]}, "structure_after_r2scan": {"lattice_angstrom": [[10.97, 0.0, 0.0], [-5.485, 9.5, 0.0], [0.0, 0.0, 22.758]], "sites_fractional": [["W", 0.1211, 0.6927, 0.0717], ["S", 0.7876, 0.3598, 0.0032], ["S", 0.7881, 0.3603, 0.1416], ["W", 0.2883, 0.0262, 0.0719], ["S", 0.9538, 0.6929, 0.003], ["S", 0.9529, 0.6912, 0.1406], ["W", 0.1218, 0.1927, 0.073], ["S", 0.7864, 0.8584, 0.004], ["S", 0.7872, 0.8586, 0.1413], ["W", 0.2874, 0.5258, 0.0725], ["S", 0.9553, 0.1923, 0.0045], ["S", 0.9543, 0.1933, 0.1415], ["W", 0.4553, 0.86, 0.0717], ["S", 0.121, 0.5256, 0.003], ["S", 0.1213, 0.5269, 0.1411], ["W", 0.4541, 0.3595, 0.0728], ["S", 0.121, 0.0264, 0.0035], ["S", 0.1223, 0.0258, 0.1413], ["W", 0.6207, 0.6917, 0.0728], ["S", 0.2876, 0.359, 0.0037], ["S", 0.2878, 0.3599, 0.142], ["W", 0.7873, 0.026, 0.0729], ["S", 0.4551, 0.692, 0.0037], ["S", 0.4541, 0.6931, 0.1415], ["W", 0.6214, 0.1942, 0.0727], ["S", 0.2883, 0.8597, 0.0024], ["S", 0.2893, 0.859, 0.1396], ["W", 0.7868, 0.5256, 0.0721], ["S", 0.4551, 0.1941, 0.0035], ["S", 0.4538, 0.1925, 0.1417], ["W", 0.9544, 0.8594, 0.0724], ["S", 0.62, 0.5255, 0.0033], ["S", 0.6209, 0.5256, 0.1418], ["W", 0.9543, 0.36, 0.0723], ["S", 0.6223, 0.0289, 0.0045], ["S", 0.6203, 0.0269, 0.1413], ["Be", 0.5754, 0.2956, 0.7317], ["Be", 0.0181, 0.4963, 0.6203], ["Be", 0.7956, 0.1267, 0.274], ["O", 0.6154, 0.8418, 0.6843], ["O", 0.1513, 0.1806, 0.3264], ["O", 0.9569, 0.3732, 0.4779], ["O", 0.4443, 0.1621, 0.7044], ["O", 0.1235, 0.851, 0.3749], ["Be", 0.7622, 0.6193, 0.2871], ["O", 0.9463, 0.9368, 0.2669], ["Be", 0.3602, 0.217, 0.5742], ["O", 0.005, 0.3969, 0.7888], ["O", 0.9227, 0.5624, 0.7543], ["Be", 0.7722, 0.0413, 0.4041], ["O", 0.1898, 0.4381, 0.2911], ["O", 0.7446, 0.0576, 0.7414], ["Be", 0.0135, 0.8459, 0.2688], ["O", 0.3065, 0.9031, 0.5422], ["O", 0.0638, 0.8361, 0.5966], ["Be", 0.3627, 0.6321, 0.5481], ["Be", 0.4914, 0.4556, 0.5406], ["Be", 0.6152, 0.8966, 0.7516], ["O", 0.7283, 0.8489, 0.4759], ["O", 0.4646, 0.4703, 0.3156], ["Be", 0.4459, 0.498, 0.6391], ["Be", 0.0509, 0.9726, 0.732], ["O", 0.0939, 0.2561, 0.8646], ["O", 0.398, 0.3051, 0.5094], ["Be", 0.6574, 0.6887, 0.804], ["O", 0.5789, 0.0255, 0.6351], ["O", 0.2576, 0.9353, 0.7756], ["O", 0.7434, 0.2703, 0.5661], ["Be", 0.1102, 0.3633, 0.8183], ["Be", 0.3436, 0.7419, 0.3458], ["Be", 0.0509, 0.6685, 0.284], ["Be", 0.096, 0.1453, 0.554], ["O", 0.6814, 0.3989, 0.6878], ["O", 0.4744, 0.1637, 0.5855], ["Be", 0.2933, 0.6141, 0.8125], ["Be", 0.009, 0.0778, 0.2966], ["Be", 0.7071, 0.7392, 0.5269], ["Be", 0.0447, 0.5532, 0.7782], ["Be", 0.6873, 0.5117, 0.6415], ["O", 0.8686, 0.6131, 0.6451], ["O", 0.6559, 0.8261, 0.8094], ["O", 0.3621, 0.3171, 0.6307], ["Be", 0.2504, 0.3704, 0.6122], ["Be", 0.7315, 0.2307, 0.3592], ["O", 0.4931, 0.133, 0.4724], ["O", 0.678, 0.109, 0.4023], ["O", 0.5695, 0.6377, 0.3969], ["O", 0.3298, 0.3239, 0.7408], ["Be", 0.5631, 0.4087, 0.3224], ["O", 0.547, 0.3638, 0.3935], ["O", 0.1826, 0.0598, 0.6909], ["O", 0.6342, 0.4456, 0.5747], ["Be", 0.7801, 0.8686, 0.2645], ["Be", 0.6237, 0.2987, 0.5796], ["Be", 0.5378, 0.8561, 0.6286], ["O", 0.8975, 0.1075, 0.4464], ["Be", 0.208, 0.208, 0.8651], ["O", 0.6019, 0.5943, 0.6547], ["O", 0.843, 0.7182, 0.5302], ["Be", 0.5134, 0.8382, 0.8374], ["Be", 0.2449, 0.2246, 0.3805], ["O", 0.9696, 0.0188, 0.772], ["Be", 0.5407, 0.6393, 0.319], ["O", 0.9515, 0.1808, 0.2878], ["O", 0.2009, 0.6679, 0.7863], ["O", 0.6904, 0.7098, 0.2828], ["Be", 0.9325, 0.8472, 0.5744], ["Be", 0.3844, 0.4108, 0.8028], ["Be", 0.1747, 0.9657, 0.4227], ["Be", 0.9669, 0.3411, 0.725], ["Be", 0.6939, 0.4047, 0.4181], ["O", 0.4279, 0.9647, 0.2743], ["Be", 0.0742, 0.5491, 0.4979], ["O", 0.9731, 0.5322, 0.559], ["O", 0.2778, 0.1261, 0.4169], ["O", 0.3835, 0.5041, 0.5718], ["O", 0.7696, 0.4566, 0.4783], ["O", 0.8857, 0.0068, 0.8799], ["O", 0.8219, 0.0895, 0.6229], ["Be", 0.2612, 0.0156, 0.8312], ["O", 0.9344, 0.4041, 0.6713], ["Be", 0.6087, 0.8705, 0.515], ["Be", 0.9001, 0.0962, 0.746], ["Be", 0.8205, 0.955, 0.5982], ["Be", 0.7048, 0.0326, 0.6755], ["O", 0.6192, 0.0181, 0.5192], ["Be", 0.3272, 0.2269, 0.6918], ["Be", 0.1035, 0.2824, 0.3035], ["Be", 0.5357, 0.6518, 0.46], ["Be", 0.9975, 0.0111, 0.8372], ["O", 0.9813, 0.8133, 0.7267], ["O", 0.6147, 0.9569, 0.8824], ["Be", 0.442, 0.0493, 0.5318], ["O", 0.4701, 0.7306, 0.4935], ["Be", 0.8732, 0.9883, 0.4865], ["O", 0.149, 0.047, 0.8545], ["Be", 0.8486, 0.3912, 0.5256], ["Be", 0.6741, 0.7558, 0.6492], ["Be", 0.3063, 0.8262, 0.7756], ["Be", 0.6465, 0.4995, 0.801], ["Be", 0.9137, 0.4619, 0.431], ["Be", 0.7291, 0.7853, 0.4056], ["Be", 0.9393, 0.7734, 0.4709], ["Be", 0.9643, 0.7683, 0.3671], ["O", 0.3869, 0.7442, 0.6085], ["O", 0.2078, 0.0818, 0.5712], ["O", 0.9704, 0.4997, 0.2731], ["O", 0.8283, 0.2138, 0.8878], ["Be", 0.4685, 0.259, 0.8414], ["Be", 0.603, 0.0912, 0.4612], ["O", 0.5977, 0.5857, 0.503], ["O", 0.3115, 0.3749, 0.4123], ["O", 0.0984, 0.2542, 0.603], ["O", 0.739, 0.2275, 0.2921], ["Be", 0.7251, 0.5443, 0.5199], ["O", 0.416, 0.1015, 0.8575], ["O", 0.1267, 0.243, 0.4969], ["O", 0.4637, 0.8684, 0.7771], ["Be", 0.0056, 0.6684, 0.6027], ["Be", 0.2666, 0.4159, 0.7286], ["O", 0.3908, 0.6952, 0.8646], ["Be", 0.8106, 0.4012, 0.2921], ["O", 0.804, 0.3872, 0.3795], ["Be", 0.177, 0.9318, 0.5372], ["O", 0.089, 0.8977, 0.4803], ["O", 0.7065, 0.9626, 0.2643], ["Be", 0.1853, 0.9831, 0.6304], ["Be", 0.1118, 0.5217, 0.2948], ["O", 0.129, 0.8186, 0.2457], ["Be", 0.6959, 0.1131, 0.5796], ["O", 0.8466, 0.8435, 0.6368], ["Be", 0.2979, 0.0117, 0.7151], ["Be", 0.8496, 0.4859, 0.6945], ["Be", 0.9126, 0.7631, 0.6683], ["O", 0.319, 0.7747, 0.4099], ["Be", 0.6191, 0.8768, 0.3193], ["O", 0.0413, 0.6126, 0.4369], ["O", 0.5315, 0.5429, 0.8018], ["Be", 0.2887, 0.8221, 0.6036], ["Be", 0.1589, 0.7267, 0.3933], ["O", 0.9391, 0.9935, 0.548], ["O", 0.2629, 0.4659, 0.7948], ["O", 0.7774, 0.6536, 0.8057], ["O", 0.7294, 0.908, 0.369], ["O", 0.6588, 0.8289, 0.5776], ["Be", 0.4627, 0.4642, 0.3861], ["O", 0.3641, 0.3084, 0.8563], ["O", 0.9236, 0.7029, 0.304], ["Be", 0.3292, 0.7189, 0.4685], ["Be", 0.9759, 0.2046, 0.6439], ["O", 0.4714, 0.7415, 0.3173], ["Be", 0.2746, 0.3115, 0.4747], ["O", 0.1821, 0.6694, 0.3226], ["Be", 0.2702, 0.6252, 0.6482], ["Be", 0.736, 0.9346, 0.8594], ["Be", 0.9036, 0.6865, 0.7678], ["O", 0.3053, 0.9386, 0.6524], ["Be", 0.9381, 0.1676, 0.8874], ["O", 0.2281, 0.6038, 0.512], ["O", 0.0047, 0.2285, 0.7104], ["Be", 0.4259, 0.2183, 0.4485], ["O", 0.2856, 0.496, 0.6696], ["O", 0.5927, 0.3393, 0.7986], ["O", 0.6995, 0.4584, 0.288], ["O", 0.1443, 0.6493, 0.6349], ["Be", 0.4629, 0.0773, 0.6459], ["Be", 0.0002, 0.2548, 0.4731], ["O", 0.8594, 0.7578, 0.4123], ["H", 0.501, 0.0624, 0.2783], ["H", 0.4733, 0.9249, 0.251], ["H", 0.2899, 0.4738, 0.2983], ["H", 0.2291, 0.8791, 0.2529], ["H", 0.6611, 0.0597, 0.8871], ["H", 0.4159, 0.6484, 0.8939], ["H", 0.846, 0.2933, 0.8638], ["H", 0.4755, 0.068, 0.8415]]}, "definitions": "The barrier for holes is the channel's valence edge less the insulator's, and that for electrons is the insulator's conduction edge less the channel's. By our own rule, the glass's valence edge passes over one filled level for every 20 anions, which in oxides usually puts it 0.2 to 0.7 eV under the highest, and with nitrogen can put it further. Its conduction edge passes over up to as many empty levels that are spread over fewer than ten atoms.", "run_times": ["r²SCAN and HSE06 on the channel in our DFT code, 2 runs (3 to 12 atoms): 22 to 28 s each on 16 vCPUs (AMD EPYC, Intel Xeon).", "melt, quench and vibrations of the glass with PET-MAD, 6 runs (152 atoms): 3,662 to 5,825 s each on 4 vCPUs (AMD EPYC).", "r²SCAN relaxation of the glass in our DFT code, 6 runs (152 atoms): 61 to 230 s each on 16 vCPUs (AMD EPYC, Intel Xeon).", "levels of the glass in our DFT code, once with HSE06 and twice with dielectric-dependent PBE0, 6 runs (152 atoms): 126 to 235 s each on 16 vCPUs (AMD EPYC, Intel Xeon).", "melt and quench of the film with PET-MAD, 16 runs (180 atoms): 1,250 to 4,261 s each on 4 vCPUs (AMD EPYC, Intel Xeon).", "relaxation of the sheet on the film with PET-MAD and D3, 16 runs (216 atoms): 903 to 1,410 s each on 4 vCPUs (AMD EPYC).", "r²SCAN+rVV10 relaxation of the stack in our DFT code, 16 runs (216 atoms): 51 to 96 s each on 16 vCPUs (AMD EPYC, Intel Xeon)."]}